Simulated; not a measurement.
{"formula": "Ba7CuAu4", "space_group": "Cm", "property": "plasma frequency and Fermi velocity", "method": {"name": "r²SCAN", "program": "The DFT code and BoltzTraP2 26.3.1", "known_error": "In our tests on 28 metals, its plasma frequencies missed the measured ones by 13% in the median and were mostly too high, most of all in the magnets Fe and FeSn, at 1.7 and 2.6 times the measured."}, "notes": ["BoltzTraP2 interpolated the bands from 946 irreducible k-points. The sums over the Fermi surface are at 300 K, without spin–orbit coupling. The plasma frequency is Drude's, unscreened. All electrons are taken to have one mean free path λ, which isn't calculated. Correlations that make electrons heavier are left out."], "structure": {"cell": {"a": 15.513, "b": 4.582, "c": 14.067, "beta": 104.02}, "sites": [["Ba", "2a", 0, 0, 0], ["Ba", "2a", 0.0805, 0, 0.5662], ["Ba", "2a", 0.3009, 0, 0.4254], ["Ba", "2a", 0.3861, 0, 0.7338], ["Ba", "2a", 0.5418, 0, 0.2816], ["Ba", "2a", 0.6941, 0, 0.8329], ["Ba", "2a", 0.779, 0, 0.1405], ["Cu", "2a", 0.1571, 0, 0.2073], ["Au", "2a", 0.0401, 0, 0.7832], ["Au", "2a", 0.3386, 0, 0.9687], ["Au", "2a", 0.7419, 0, 0.5981], ["Au", "2a", 0.9241, 0, 0.3571]], "relaxed_in": "r²SCAN", "starting_structure": "a calculated one from the Alexandria database"}, "values": {"plasma_frequency_eV": 2.02, "rms_fermi_velocity_1e5_m_per_s": 3.08, "resistivity_times_mean_free_path_1e-16_ohm_m2": 39.5, "lowest_plasma_frequency_eV": 1.73, "highest_plasma_frequency_eV": 2.21, "resistivity_times_mean_free_path_along_best_axis_1e-16_ohm_m2": 32.8, "resistivity_times_mean_free_path_along_worst_axis_1e-16_ohm_m2": 53.8}, "ground_state": {"method": "r²SCAN", "program": "dft", "energy_above_hull_meV_per_atom": 46, "magnetic_order": "none"}, "notes_on_the_results": {"notes": ["The plasma frequency is 2.21 eV at 13° from c, 2.10 at 13° from the normal to the bc plane and 1.73 along b, with a root mean square of 2.02. On their own k-mesh, these sums have 0.67 states per eV and atom at the Fermi level.", "The resistivity times λ is 32.8 × 10⁻¹⁶ Ω m² at 19° from [10−1], 37.3 at 13° from [101] and 53.8 along b, with a harmonic mean of 39.5."]}, "run_times": {"this_property": ["r²SCAN single point with band energies, 7 runs (12 atoms, 120 k-points): from 26 s (bands at 50 k-points) to 2.5 min (bands at 946 k-points) on 16 vCPUs (AMD EPYC), summing to 8.7 min.", "BoltzTraP2, band interpolation and Boltzmann transport, 4 runs (12 atoms, 9 bands): from 3 s (50 irreducible k-points) to 6 s (946 irreducible k-points) on 4 vCPUs (AMD EPYC), summing to 15 s.", "Together these used 2.3 vCPU-hours."]}}